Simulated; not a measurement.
{"formula": "K5TiCl8", "space_group": "Cmmm", "property": "electric field gradients and quadrupole couplings", "method": {"name": "r²SCAN+U+rVV10 (U = 1.4 eV on Ti)", "program": "dft", "known_error": "In our tests on 74 crystals, none a known magnet or with a U, 83 quadrupole couplings lay typically 10% from the measured ones, but small ones can be far off, and in four salts with nearly degenerate d orbitals Fe's Mössbauer splittings were mostly 1.6 to 3 times too large."}, "notes": ["The gradients are for atoms at rest. Vzz is the tensor's principal value of largest size. A coupling is the size of eQVzz/h, for the isotope's tabulated quadrupole moment Q (Stone, IAEA, INDC(NDS)-0833, 2021). A site's number counts its element's sites in the structure's order.", "The gradients are those of the magnetic state, whose order, uneven filling of the orbitals or slight distortion can give a site a gradient or an asymmetry that the structure's symmetry forbids. Where it makes a site's atoms differ, the largest is given. An NQR line leaves out the hyperfine field of that order, which would split it.", "The remaining notes are on the crystal's structure and ground state.", "In our tests on five chlorides and bromides, the gap in r²SCAN with a U was up to 1.5 eV too narrow.", "r²SCAN+U+rVV10 can choose the wrong magnetic order, or give one to a crystal that really has none.", "A U can give moments to a compound with one d electron that really has none, as it does the metal SrVO₃, and VO₂, whose ions really pair."], "caution": "The crystal's structure or ground state is in some doubt; see the notes after the results.", "values": {"sites": {"K1": {"Vzz_1e21_V_per_m2": 2.19, "asymmetry": 0.42, "isotope": "39K", "quadrupole_coupling_size_MHz": 3.2, "highest_NQR_line_MHz": 1.65}, "K2": {"Vzz_1e21_V_per_m2": 0.91, "asymmetry": 0.76, "isotope": "39K", "quadrupole_coupling_size_MHz": 1.32, "highest_NQR_line_MHz": 0.721}, "Ti": {"Vzz_1e21_V_per_m2": 8.43, "asymmetry": 0.33, "isotope": "49Ti", "quadrupole_coupling_size_MHz": 50.4, "highest_NQR_line_MHz": 10.7}, "Cl1": {"Vzz_1e21_V_per_m2": -0.69, "asymmetry": 0.39, "Vzz_axis": "along b (towards a neighbouring K)", "isotope": "35Cl", "quadrupole_coupling_size_MHz": 1.35, "highest_NQR_line_MHz": 0.695}, "Cl2": {"Vzz_1e21_V_per_m2": 6.46, "asymmetry": 0.34, "Vzz_axis": "along b (towards a neighbouring Ti)", "isotope": "35Cl", "quadrupole_coupling_size_MHz": 12.8, "highest_NQR_line_MHz": 6.5}, "Cl3": {"Vzz_1e21_V_per_m2": 7.14, "asymmetry": 0.09, "Vzz_axis": "towards a neighbouring Ti", "isotope": "35Cl", "quadrupole_coupling_size_MHz": 14.1, "highest_NQR_line_MHz": 7.06}}}, "structure": {"cell": {"a": 8.721, "b": 12.229, "c": 8.662}, "sites": [["K", "2a", 0, 0, 0], ["K", "8m", 0.25, 0.25, 0.2492], ["Ti", "2d", 0, 0, 0.5], ["Cl", "4i", 0, 0.2479, 0], ["Cl", "4j", 0, 0.204, 0.5], ["Cl", "8o", 0.1995, 0, 0.3025]], "relaxed_in": "r²SCAN+U+rVV10 (U = 1.4 eV on Ti)", "starting_structure": "a calculated one, made by putting other elements into a structure from the Materials Project or the Crystallography Open Database and relaxing it with the learned potential PET-OMat"}, "ground_state": {"method": "r²SCAN+U+rVV10", "program": "dft", "energy_above_hull_meV_per_atom": 47, "magnetic_order": "ferromagnetic", "kind_of_order_is_decided_in_this_method": false}, "notes_on_the_results": {"notes": ["By Löwdin's projections, Cl1's p orbital along the axis of Vzz holds 1.95 electrons, and the two across it 1.93 each on average; Cl2's p orbital along the axis of Vzz holds 1.81 electrons, and the two across it 1.93 each on average; Cl3's p orbital along the axis of Vzz holds 1.79 electrons, and the two across it 1.92 each on average. These counts move charge from anions to cations, so they compare only between sites with like neighbours, and to about 0.03 electron. In our tests an imbalance of under 0.2 electron followed the gradient poorly.", "The remaining notes are on the crystal's structure and ground state.", "The magnetic order is undecided, since the lowest states are too close to rank with confidence. The spins lie 7.5 Å or more apart and hardly couple, so they would be paramagnetic at all but the lowest temperatures.", "The gap depends on the order: in r²SCAN+U+rVV10 and on the same k-points, another state, with opposed spins and no net moment, has a gap that is 0.07 eV wider.", "The electrons with a U may settle in several states, and this is the lowest that a search found in this cell."]}, "run_times": {"this_property": ["r²SCAN+U+rVV10 single point with electric field gradients (14 atoms, 90 k-points, spin-polarised): 24 s on 16 vCPUs (Intel Xeon).", "r²SCAN+U+rVV10 single point (14 atoms, 90 k-points, spin-polarised): 21 s on 16 vCPUs (Intel Xeon).", "Together these used 12 vCPU-minutes."]}}